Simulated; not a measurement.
{"title": "A matched pair for the selective deposition of Mo: MoCl₅, with no inhibitor, on Ru(10-10) and on SiO₂", "precursor": "MoCl₅ [molybdenum pentachloride]", "co-reactant": "H₂ [hydrogen]", "series": ["Selective deposition: MoCl₅ [molybdenum pentachloride], with no inhibitor, on two surfaces. The first is each member in turn, and the second is amorphous SiO₂ with 4.1 OH per nm²", "Selective deposition: each precursor, with no inhibitor, on two surfaces. The first is bare Ru(10-10), and the second is amorphous SiO₂ with 4.1 OH per nm²"], "method": "Plane-wave PAW DFT, on periodic slabs. Learned potentials quenched any glass and proposed the poses and paths, and r²SCAN+rVV10 refined the lowest, so it gives the structures, bond lengths and charges. The other functionals' energies are single points on those structures, with hybrids only where the slab has a gap. A lower pose or path may exist, and only a few sorts of first reaction were searched.", "known_errors": "Such calculations failed our test of whether they predict a measured selectivity. A kinetic rule, which we fixed beforehand, turned their energies into a call of growth on one surface, on the other, or with no selectivity. It was right for 22 of 50 published cases (44%), where always saying “no selectivity” is right for 25. Of the 25 selective cases it got 6 and had 3 backwards, and it called 9 of the other 25 selective. Where all the functionals agreed it was right for 19 of 38. On 24 further cases it got 11, as does that same guess. This tests the slabs, the energies and that rule together, and says nothing of any one energy's accuracy. The simpler comparisons of rates that are given here weren't tested themselves, and neither they nor the methods' agreement should be read as a forecast of whether or where a film grows. Each surface is one small, ideal patch, which is taken to stay as it is. A rate is that of the most reactive site that was found, however scarce, so a face with few such sites can seem as reactive as one with many. Steps, grain boundaries, dirt, later reactions, the precursor's decomposition in the gas and the growth of nuclei are left out, so a ratio of first steps' rates isn't a film's selectivity. This method's transition states missed our check against measurements: r²SCAN+rVV10 put 18 of 19, mostly of small molecules on silicon and metals, lower against the gas than experiments do, and was off by 0.38 eV on average (76% of their mean size, or 3.7 decades in a rate at 250 °C), and rev-vdW-DF2 by 0.30 eV (59%). A second check judged r²SCAN+rVV10's mean errors by pass marks that we fixed beforehand. Its measurements are mostly of small molecules, and its desorptions mostly of weakly bound ones, near 200 K. The 55 free-energy barriers to desorption from metals were 22% off, mostly too high, which passes, but is no better than guessing one value for all (rev-vdW-DF2 was 30% off, mostly too low, and misses). Without Au and Ag r²SCAN+rVV10's error is 32%, which would miss. The 31 on bare oxides and graphite were 18% off, which passes (rev-vdW-DF2 was 29% off, and misses). The 20 prefactors of desorption were 1.5 decades off, mostly too high, which only just passes, but is no better than guessing one value for all. The 16 free-energy barriers to a first reaction on metals were 26% off, mostly too low, which misses (rev-vdW-DF2 was 26% off, mostly too low, and misses). The 14 free-energy barriers to a layer's decomposition on metals were 51% off, mostly too high, which misses, and is no better than guessing one value for all (rev-vdW-DF2 was 50% off, and misses). The worst was four times too high, in a perfect layer that left its fragments no free site, and 3 more layers gave no value. The 10 chances that a precursor reacts at a collision were 4.2 decades off, too high in 8, which misses, and is no better than guessing one value for all (rev-vdW-DF2 was 4.0 decades off, too high in 8, and misses). About half of those references are our estimates from the dose that saturates a face, whereas the calculation is for its best site. The 12 chances that H₂ or CH₄ reacts at a collision with a metal were 1.6 decades off, too high in 12, which passes (rev-vdW-DF2 was 1.0 decades off, too high in 10, and passes). The 43 full layers' densities were 27% off, which misses. On metals the outcome was right for 42 of 43 molecules that react on heating, and 18 of 27 that leave whole, which misses. Another 5 of its slowest cases hadn't ended. No rate was checked for a precursor of Mo, Ru or Hf, on a native oxide, or for any precursor on a layer. The SiO₂ slab isn't in its lowest form. The values here count from the slab as it was prepared, unless they say otherwise.", "definitions": "Energies are electronic ones, in eV, with no zero-point term. A binding energy, a top and a reaction energy count from the surface and the molecule apart, and are negative where they lie lower. A reaction's top is its highest saddle, or what stands in for one, and its products may lie higher still. Its barrier is that top above the whole molecule's bound state, as it's given. No barrier was searched between that state and the gas or a path's start, so the desorption barrier is taken as the binding's size. A reaction's values are those of the site where its path was followed, and its product may lie lower at another. A table of the fastest reaction's rates takes each method's own fastest at each temperature. A star marks what is bound to the surface, and ·H a molecule or ligand that has taken up a hydrogen.", "rates": {"about": "Rates are by transition-state theory, from each named method's energies on r²SCAN+rVV10's structures, with a value for each temperature. The spread is the range of the methods' logarithms. rev-vdW-DF2 and optB88-vdW are close kin, so their agreement shows little. Gases are ideal, with their translation, rigid rotation, symmetry number and spin. Calculated vibrations are r²SCAN+rVV10's harmonic ones, of the whole molecule and of the surface's light atoms that it engages. A small imaginary one counts as real, and any under 50 cm⁻¹ is raised to that. Estimated vibrations come from a rule of ours, which turns a gas's rigid motions into soft vibrations and is fitted to calculated ones, so their prefactors are only typical ones. On 919 calculated states, most of them outside that fit, it misses the free energy's thermal part by 12% on average (about 13-fold in a rate at 280 °C), and by far more with bulky ligands, so it's shifted to match a like calculated state where there is one. Where H₂ meets a precursor's fragment, the estimate for a top or an added product is instead the median of the like calculated ones, which misses those by 7% on average. Every site is taken to cover 0.2 nm², to match the calculated one, to ignore its neighbours and to trap each molecule that strikes it while it's empty. Desorption follows from that by detailed balance. “At once” marks a constant over kT/h, about 10¹³ s⁻¹, where this theory fails and no spread is given. A reaction's rate is how fast an unreacted site is converted for good, if that were its only reaction. A product can fall back until its by-product leaves, or until a further step uses it up, which is assumed to take a second. Only the time that a site spends unreacted is counted, so a rate can exceed that step's. A reaction with no barrier, whose product lies below the bound molecule, is taken straight from the gas, with no wait as that molecule, so its rate is an upper limit. An H atom that splits off an arriving molecule on a metal is assumed not to return. The rate includes the wait for a molecule, so it can't exceed the collisions, and methods that all reach that limit may still differ on the barrier. Tunnelling, other conformers and a weakly bound molecule's free gliding are left out, so the spread isn't the whole error. These are single steps on an ideal face, and not rates of growth.", "celsius": [250, 400, 550], "pressures_Pa": {"precursor": 10, "co-reactant": 100}}, "surfaces": {"Ru(10-10)": {"is": "bare Ru(10-10)", "note": "In r²SCAN+rVV10 this slab is slightly lower with weak magnetic moments, which are probably an artefact of the functional.", "work_function_eV": {"r²SCAN+rVV10": 4.86}}, "SiO₂": {"is": "amorphous SiO₂ with 4.1 OH per nm²", "note": "This is one patch of 1.5 nm² of one glass, whose sites differ from each other and from other patches'. It has strained small rings, and hollows about 5 Å deep.", "slab's_band_edges_from_the_vacuum_eV": {"r²SCAN+rVV10": {"highest_filled": -8.15, "lowest_empty": -1.93}, "HSE06-D3(BJ)": {"highest_filled": -9.09, "lowest_empty": -1.75}}}}, "precursor_on_the_clean_surfaces": {"Ru(10-10)": {"cell": "0.92 nm², 64 atoms before the gas, 3×3 k-points and 510 eV", "whole_molecule": {"held_by": "4 bonds between its Mo and the face's Ru and 6 bonds between its Cl and the face's Ru", "shortest_distances_Å": {"its Mo to the face's Ru": 2.68, "its Cl to the face's Ru": 2.34}, "its_most_stretched_bond": "Mo–Cl, by 14%", "bader_charge_of_the_bound_molecule_e": -1.06, "binding_energy_eV": {"r²SCAN+rVV10": -7.35, "rev-vdW-DF2": -6.97, "optB88-vdW": -6.79, "spread": "0.56 eV (8%)"}, "vibrations": "calculated", "desorption": {"log10_prefactor_per_second_at_400_C": 18.8, "log10_rate_constant_per_second": {"r²SCAN+rVV10": [-50.7, -35.2, -25.4], "rev-vdW-DF2": [-47.1, -32.4, -23.1], "optB88-vdW": [-45.3, -31.0, -22.0], "spread": [5.4, 4.2, 3.4]}}}, "fastest_reaction_by_r²SCAN+rVV10_at_400_C": {"equation": "MoCl₅ → MoCl₄* + Cl*", "sort": "scission of its Mo–Cl bond", "lengths_at_its_top_Å": {"Mo–Cl, parting": 3.27}, "bader_charge_of_the_gas's_atoms_at_its_end_e": -1.37, "barrier_eV": {"r²SCAN+rVV10": 0.22, "rev-vdW-DF2": 0.23, "optB88-vdW": 0.21, "spread": "0.02 eV (9%)"}, "top_eV": {"r²SCAN+rVV10": -7.14, "rev-vdW-DF2": -6.74, "optB88-vdW": -6.58, "spread": "0.56 eV (8%)"}, "reaction_energy_eV": {"r²SCAN+rVV10": -8.13, "rev-vdW-DF2": -7.62, "optB88-vdW": -7.4, "spread": "0.73 eV (9%)"}, "vibrations": "calculated", "log10_prefactor_per_second_at_400_C": 12.9}, "log10_rate_of_the_fastest_reaction_per_site_per_second": {"r²SCAN+rVV10": [4.1, 4.1, 4.0], "rev-vdW-DF2": [4.1, 4.0, 3.7], "optB88-vdW": [4.1, 4.0, 3.6], "spread": [0.0, 0.1, 0.4]}}, "SiO₂": {"cell": "1.45 nm², 101 atoms before the gas, 1×1 k-points and 540 eV", "whole_molecule": {"held_by": "1 bond between its Mo and the face's O and 1 hydrogen bond between its Cl and the face's H", "shortest_distances_Å": {"its Mo to the face's O": 2.28, "its Cl to the face's H": 2.11}, "bader_charge_of_the_bound_molecule_e": -0.04, "binding_energy_eV": {"r²SCAN+rVV10": -1.08, "rev-vdW-DF2": -0.9, "optB88-vdW": -1.18, "HSE06-D3(BJ)": -1.15, "spread": "0.28 eV (26%)"}, "vibrations": "calculated", "desorption": {"log10_prefactor_per_second_at_400_C": 17.6, "log10_rate_constant_per_second": {"r²SCAN+rVV10": [8.3, 10.4, 11.7], "rev-vdW-DF2": [10.0, 11.7, 12.8], "optB88-vdW": [7.4, 9.7, 11.1], "HSE06-D3(BJ)": [7.6, 9.9, 11.3], "spread": [2.6, 2.0, 1.7]}}}, "fastest_reaction_by_r²SCAN+rVV10_at_400_C": {"equation": "O–H* + MoCl₅ → O–MoCl₄* + HCl", "doubts": ["Some of these results are doubtful; see the notes after them."], "sort": "exchange of its Cl with the face's O–H", "lengths_at_its_top_Å": {"O–H, parting": 1.83, "H–Cl, forming": 1.31, "Mo–O, forming": 1.96}, "barrier_eV": {"r²SCAN+rVV10": 0.66, "rev-vdW-DF2": 0.6, "optB88-vdW": 0.56, "HSE06-D3(BJ)": 0.64, "spread": "0.10 eV (15%)"}, "reaction_energy_with_the_by_product_in_the_gas_eV": {"r²SCAN+rVV10": -0.2, "rev-vdW-DF2": -0.15, "optB88-vdW": -0.4, "HSE06-D3(BJ)": -0.35, "spread": "0.25 eV (125%)"}, "the_same_with_the_product_settled_to_a_lower_form_which_the_rates_do_not_use_eV": {"r²SCAN+rVV10": -0.67, "rev-vdW-DF2": -0.5, "optB88-vdW": -0.65, "HSE06-D3(BJ)": -0.72, "spread": "0.22 eV (33%)"}, "desorption_barrier_of_the_by_product_eV": {"r²SCAN+rVV10": 0.34, "rev-vdW-DF2": 0.31, "optB88-vdW": 0.4, "HSE06-D3(BJ)": 0.37, "spread": "0.09 eV (26%)"}, "vibrations": "calculated", "log10_prefactor_per_second_at_400_C": 13.3, "notes_on_the_results": {"doubts": ["Another proposed path, which might be lower, came to nothing in DFT."]}}, "log10_rate_of_the_fastest_reaction_per_site_per_second": {"r²SCAN+rVV10": [3.1, 2.3, 1.8], "rev-vdW-DF2": [2.2, 1.6, 1.2], "optB88-vdW": [4.1, 3.7, 3.1], "HSE06-D3(BJ)": [3.8, 3.0, 2.4], "spread": [1.9, 2.1, 1.9]}, "other_reactions": [{"equation": "MoCl₅ → MoCl₄* + Cl*", "no_result": "DFT followed it, but its top, its product or its rate was unsound, so its values are left out. As calculated it wasn't clearly faster than those that are given, though it might be."}]}}, "co_reactant_on_the_clean_surface": {"Ru(10-10)": {"cell": "0.92 nm², 64 atoms before the gas, 3×3 k-points and 510 eV", "doubts": ["Some of these results are doubtful; see the notes after them."], "whole_molecule": {"held_by": "2 bonds between its H and the face's Ru", "shortest_distances_Å": {"its H to the face's Ru": 1.72}, "its_most_stretched_bond": "H–H, by 25%", "bader_charge_of_the_bound_molecule_e": -0.08, "binding_energy_eV": {"r²SCAN+rVV10": -0.73, "rev-vdW-DF2": -0.59, "optB88-vdW": -0.52, "spread": "0.21 eV (29%)"}, "vibrations": "calculated", "desorption": {"log10_prefactor_per_second_at_400_C": 14.4, "log10_rate_constant_per_second": {"r²SCAN+rVV10": [7.9, 9.4, 10.3], "rev-vdW-DF2": [9.3, 10.4, 11.1], "optB88-vdW": [10.0, 11.0, 11.6], "spread": [2.1, 1.6, 1.3]}}}, "fastest_reaction_by_r²SCAN+rVV10_at_400_C": {"equation": "H₂ → H* + H*", "doubts": ["Some of these results are doubtful; see the notes after them."], "sort": "scission of its H–H bond", "bader_charge_of_the_gas's_atoms_at_its_end_e": -0.52, "reaction_energy_eV": {"r²SCAN+rVV10": -1.25, "rev-vdW-DF2": -1.09, "optB88-vdW": -1.02, "spread": "0.23 eV (18%)"}, "vibrations": "calculated", "notes_on_the_results": {"doubts": ["No barrier was found on the path to its product. By r²SCAN+rVV10 at 400 °C its H could return within a second, so its rate holds only if that H is carried off."]}}, "log10_rate_of_the_fastest_reaction_per_site_per_second": {"r²SCAN+rVV10": [6.2, 6.2, 6.1], "rev-vdW-DF2": [6.2, 6.2, 6.1], "optB88-vdW": [6.2, 6.2, 6.1], "spread": [0.0, 0.0, 0.0]}, "notes_on_the_results": {"doubts": ["The bound molecule has a bond far longer than in the gas (H–H, by 25%), so it's only loosely called whole."]}}}, "comparison": {"about": "These are calculated steps on ideal slabs, and no forecast of whether or where a film grows, even where the methods agree. A rule that we built on such steps called 22 of 50 published cases of selective deposition rightly (44%), where always saying “no selectivity” gets 25. What follows comes from the same states as the rates above. The precursor's uptake is how often an empty site gains it for at least a second. Where the bound molecule stays that long, every collision is assumed to count, less any that a calculated saddle before that state turns back. Otherwise it's the collisions times the chance of its likeliest reaction that leaves its central atom there. It has a range where a product can fall back or carry that atom off, or where the whole molecule, if it ignored its neighbours, would fill most sites but leaves within a second, as the further step that uses that state up takes a second or no time. Where r²SCAN+rVV10 has a by-product leave within that second, its calculated exit is the further step, and gives no range.", "log10_of_the_precursor's_uptake_on_Ru(10-10)_over_that_on_SiO₂": {"r²SCAN+rVV10": [1.0, 1.8, 2.2], "rev-vdW-DF2": [2.0, 2.5, 2.8], "optB88-vdW": [0.0, 0.4, 1.0], "spread": [2.0, 2.1, 1.8]}, "at_400_C": "By r²SCAN+rVV10, on Ru(10-10) the precursor binds by 7.4 eV and stays, and is assumed to be taken up at every collision, which is an upper limit, as any barrier on its way in is left out. On SiO₂ the precursor is taken up by reacting (O–H* + MoCl₅ → O–MoCl₄* + HCl), at about 10^2 s⁻¹. On SiO₂ that reaction may have an easier way than the one that is given, so the rate may be too low. Its calculated uptake is at least tenfold faster on Ru(10-10) by r²SCAN+rVV10 and rev-vdW-DF2, but within tenfold on the two by optB88-vdW. It's over 1 s⁻¹ on both by all 3 methods."}, "run_times": {"about": "Measured hours of all the calculations that this pair draws on, most of which other records share. A card is a GPU.", "programs": ["dft", "dft", "PET-MAD-S 1.6.0", "simple-dftd3 1.7"], "r²SCAN+rVV10": {"core_hours": 1165.65}, "rev-vdW-DF2": {"core_hours": 17.27}, "optB88-vdW": {"core_hours": 17.35}, "HSE06-D3(BJ)": {"core_hours": 6.76, "card_hours": 0.06}, "ωB97M-V": {"core_hours": 2.57}, "searches, and other runs": {"core_hours": 73.58, "card_hours": 0.06}}}